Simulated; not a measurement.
{"formula": "Ca2Sb2O6(O2)", "space_group": "P-1", "property": "refractive index and optical absorption", "method": {"name": "r²SCAN by independent particles, moved to HSE06's gap, without excitons, local fields, phonons or spin–orbit coupling", "program": "dft", "known_error": "In our tests on 54 crystals with direct gaps over 1.2 eV, it missed the refractive index measured below the gap by 3% on average, while Abbe numbers were about a quarter too high, and absorption near the edge was often only half the measured."}, "notes": ["If p, d or f levels of Sb form a band edge, spin–orbit coupling mixes them, which can brighten a weak or forbidden transition, though not one that parity forbids, and can shrink the spread between polarisations.", "Local fields, which are strong in an O–O pair, would lower the index most along its bond, and can halve the birefringence.", "The remaining notes are on the crystal's structure and ground state.", "The gap in r²SCAN is typically 20 to 30% too narrow, by our tests."], "structure": {"cell": {"a": 5.225, "b": 5.551, "c": 6.236, "alpha": 74.04, "beta": 78.94, "gamma": 84.54}, "sites": [["Ca", "2i", 0.2105, 0.4212, 0.2657], ["Sb", "2i", 0.272, 0.0684, 0.8563], ["O", "2i", 0.0163, 0.1564, 0.1148], ["O", "2i", 0.169, 0.3573, 0.644], ["O", "2i", 0.4564, 0.7675, 0.0469], ["O", "2i", 0.4854, 0.0663, 0.3856]], "relaxed_in": "r²SCAN", "starting_structure": "a calculated one from the Alexandria database"}, "values": {"refractive_index_at_long_wavelengths": 1.77, "electronic_permittivity": 3.12, "refractive_index_at_589_nm": 1.79, "refractive_index_at_589_nm_by_polarisation": {"at 36° from b": 1.73, "at 47° from a": 1.79, "at 33° from c": 1.85}, "birefringence_at_long_wavelengths": 0.106, "birefringence_at_589_nm": 0.112, "abbe_number": 44, "onset_of_direct_absorption_at_1_per_μm_eV": 4.77, "onset_above_band_gap_eV": 0.23, "onset_of_direct_absorption_at_10_per_μm_eV": 5.85, "direct_absorption_at_589_nm_per_μm": 0, "efficiency_of_an_ideal_solar_cell_0.5_μm_thick_by_direct_absorption_percent": 0.0}, "ground_state": {"method": "r²SCAN", "program": "dft", "energy_above_hull_meV_per_atom": 119, "magnetic_order": "none"}, "notes_on_the_results": {"notes": ["Every transition is moved up by 1.23 eV, which makes the least direct gap 4.54 eV, as in HSE06. That is also its band gap.", "The transition across r²SCAN's least direct gap, at Γ, is forbidden or nearly so: its Kane energy 2|p|²/m is under 0.01 eV. The first transition at that point whose mean Kane energy is 1 eV or more lies 1.40 eV higher.", "Some polarisation reaches 1 per μm at 4.66 eV, and at 5.42 eV all of them do, a spread of 0.75 eV. The first polarisation lies at 32° from a and the last at 16° from b, 82° apart. In between, the strongest absorption falls back to 1.5 per μm, at 5.30 eV.", "Up to 12 eV, the mean ε₂, smoothed by 0.1 eV, has peaks of 1.9 at 7.0 eV and 4.8 at 10.5 eV.", "The onsets share the error of HSE06's gap. In our tests on crystals other than halides to which it gave 4 to 6 eV, HSE06 missed 14 measured band gaps by 0.4 eV on average, nearly always too narrow, and 28 edges of absorption by as much, either way."]}, "run_times": {"this_property": ["HSE06 single point with band energies (12 atoms, 36 k-points, bands at 7 k-points): 13 s on 16 vCPUs (AMD EPYC).", "r²SCAN single point with independent-particle optics (12 atoms, 100 k-points, 50-point k-mesh for the optics, 96 bands, k·p interpolation between the k-points): 60 s on 4 vCPUs (AMD EPYC).", "r²SCAN single point with independent-particle optics (12 atoms, 100 k-points, 1 k-point for the optics, 30 empty bands): 20 s on 4 vCPUs (AMD EPYC).", "Together these used 8.8 vCPU-minutes."]}}